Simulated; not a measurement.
{"material": "amorphous SiO₂/largely crystalline HfO₂ with an oxide layer of 75% Nb and 25% Al", "family": "dipole layers between amorphous silica and largely crystalline hafnia", "design": {"dopant": "Nb", "codopant": "Al", "share": 25}, "added_cations_1e14_per_cm2": {"Al": 1.81, "Nb": 5.44}, "method": "Learned potentials made this structure. NEP89 quenched the two films, and PET-MAD relaxed them, and then, with every mass set to 25 u, melted the middle of the stack at 5000 K, held it at 3200 K for 4.5 ps, cooled it to 1400 K in 9 ps and then to 100 K, and relaxed it. r²SCAN at 500 eV (PAW, Γ point, dipole correction) then relaxed it for up to 12 steps, towards 0.12 eV/Å. Atoms tagged 0 stayed where the potentials put them, and those tagged 2 moved as one body. The undoped stacks' and crystalline oxides' values were calculated beforehand in the DFT code, with the same PAW files. A threshold shift is the vacuum step of a blank, which is the same stack with a layer of HfO₂, less this stack's.", "check_against_measurements": "This method missed its check: for six elements, differences between mean shifts were 0.32 V off, where 0.25 was allowed and predicting no change gives 0.44. That supports a large change's direction, and not its size. The other quantities are unchecked. Measured with Al alone, in other stacks: +40 mV for each 10¹⁴/cm² (Suarez-Segovia et al., IEEE Electron Device Letters), and +0.12 V for 0.56 nm of its oxide (Zheng et al., IEEE Transactions on Electron Devices, 2022). No measured shift was compared for Nb.", "limits": "There is no silicon channel, gate metal or fixed charge, and the layer was put at the interface by hand. The potentials have no explicit long-range electrostatics. PET-MAD's energies favour large dipoles more than r²SCAN's do, so it probably exaggerates differences between layers. The slab's free faces can set its gap. The melt's height is fixed by an assumed volume for each oxide, which the added thickness mostly repeats.", "note": "This is one small glass. Its step scatters from glass to glass by 0.6 to 1.2 V, depending on the layer, so only the mean of many is a prediction. A state's shares are as the DFT code divides it among the atoms, and another division would give other shares.", "zero_of_the_shifts": "The blank only adds HfO₂ to HfO₂, which should shift nothing, yet its vacuum step lies 0.26 ± 0.05 V from that of the stack with no layer, for an unknown cause. So the zero of these shifts is unsure by about that much, and those from the blank were mostly more negative than the measured ones. This layer's mean shift is negative from the blank and positive from the stack with no layer, so the calculation doesn't show which way it moves a threshold.", "threshold_shift_of_all_cells_V": {"mean": -0.023, "standard_error": 0.067, "cells": 127, "mean_from_the_stack_with_no_layer": 0.238}, "r2SCAN": {"vacuum_step_hafnia_less_silica_eV": -0.662, "slab_gap_eV": 2.583, "highest_filled_state_shares": {"Si": 0.0, "O": 0.94, "Hf": 0.05, "Nb": 0.0, "Al": 0.01}, "lowest_empty_state_shares": {"Si": 0.0, "O": 0.3, "Hf": 0.03, "Nb": 0.67, "Al": 0.0}, "threshold_shift_V": -1.359, "largest_force_left_eV_per_angstrom": 0.102, "dopants": {"Al": {"effective_coordination_number": 5.23, "oxygen_bond_angstrom": 1.912, "share_of_its_oxygens_on_Si": 0.0, "share_of_its_oxygens_on_Hf": 1.0}, "Nb": {"effective_coordination_number": 4.88, "oxygen_bond_angstrom": 1.923, "share_of_its_oxygens_on_Si": 0.24, "share_of_its_oxygens_on_Hf": 0.6}}, "Si_O_Si_bridges": 45, "oxygens_on_one_Si": 7, "O_O_bonds": 0}, "structure_from_the_learned_potentials": {"cell_angstrom": [10.5, 10.5, 29.0], "elements": "Si O O Si O O Si O O O O O O O O O O O Si Si O Si O O O O Si Si O O Si O O Si Si O Si O Si Si O O O O Si Si O O O O O O O Si Si O O O Si Si Si O O Si O O O Si O O O Si O Hf Hf O Hf O O O Hf O O Hf O O O O O O Hf Hf Hf O O O O Hf O Hf Hf O O Hf Hf O O Hf O Hf Hf O Hf O Hf O Hf O O O O O Hf O O Hf O O O Hf O O O O O O O O O O O Hf O Hf O Nb O O O Nb O O Nb O O O O Al Nb O O Al O O O Nb O O O Nb", "tags": "11011001011100100110111101100100010001010000011110010010001101101000101011122212211221222112121122221112122112222112111122112212112121122122111211111111111111111111111111", "positions_angstrom": [[4.165, 0.371, 11.154], [3.599, 6.474, 9.774], [6.627, 9.704, 5.235], [9.735, 1.054, 10.831], [7.649, 6.509, 12.179], [6.718, 4.893, 7.429], [4.509, 2.993, 8.142], [5.891, 2.923, 8.986], [7.6, 8.615, 7.527], [10.19, 0.676, 12.368], [5.475, 5.778, 11.381], [6.847, 9.584, 9.951], [5.556, 5.339, 5.092], [1.045, 4.351, 5.753], [4.075, 9.989, 9.791], [8.348, 3.036, 8.092], [1.243, 9.675, 5.366], [7.53, 4.707, 10.037], [0.708, 6.386, 10.75], [0.204, 8.68, 6.143], [2.997, 10.368, 12.146], [7.095, 10.429, 11.305], [10.078, 1.657, 18.137], [1.0, 7.8, 9.978], [4.457, 6.346, 7.212], [8.107, 1.091, 10.816], [3.63, 6.017, 11.408], [7.862, 9.688, 6.312], [9.864, 2.401, 6.056], [0.25, 5.132, 9.783], [4.021, 10.445, 8.252], [7.293, 3.114, 5.644], [2.915, 6.08, 5.119], [0.631, 3.55, 9.643], [3.371, 5.82, 8.274], [4.822, 3.277, 6.563], [7.117, 3.914, 8.673], [9.05, 8.228, 9.637], [1.555, 5.878, 6.008], [6.944, 6.045, 10.765], [3.652, 4.265, 8.692], [3.831, 10.454, 5.131], [1.917, 5.953, 7.59], [3.85, 1.557, 8.341], [6.113, 4.17, 6.09], [2.983, 2.999, 11.706], [6.767, 7.078, 9.552], [10.095, 6.66, 11.851], [5.62, 0.27, 11.839], [1.891, 1.73, 5.984], [5.171, 9.845, 7.27], [1.87, 3.308, 10.626], [8.015, 0.734, 6.801], [0.844, 2.901, 6.489], [9.052, 6.822, 13.041], [9.223, 9.119, 5.634], [2.683, 10.059, 7.416], [0.941, 3.118, 8.102], [10.494, 8.88, 9.323], [7.542, 8.406, 9.114], [2.395, 0.167, 5.93], [1.996, 6.005, 11.599], [7.818, 9.757, 12.586], [8.362, 2.306, 6.622], [10.452, 10.402, 9.907], [4.749, 7.971, 5.213], [0.517, 7.113, 5.751], [4.431, 6.442, 5.597], [9.357, 8.259, 13.786], [0.293, 8.938, 7.75], [10.062, 2.524, 10.285], [5.069, 9.499, 5.671], [10.156, 7.154, 20.151], [6.341, 9.054, 19.662], [8.737, 0.265, 17.75], [3.636, 9.056, 22.089], [4.754, 7.308, 22.377], [6.119, 0.305, 23.85], [3.472, 9.086, 14.481], [3.635, 5.562, 22.089], [4.751, 0.307, 22.375], [2.586, 1.653, 19.157], [5.029, 0.248, 20.347], [7.417, 9.051, 23.478], [3.636, 2.059, 22.087], [1.924, 4.148, 19.422], [8.887, 5.554, 22.089], [6.163, 2.051, 21.891], [8.561, 0.301, 23.9], [8.313, 1.415, 14.224], [8.878, 7.225, 18.442], [2.169, 9.055, 23.482], [3.627, 3.448, 18.761], [3.312, 3.809, 23.901], [6.162, 6.14, 14.858], [7.308, 3.836, 19.53], [8.561, 3.8, 23.899], [4.751, 3.81, 22.375], [8.566, 7.303, 23.906], [7.414, 2.05, 23.476], [0.296, 8.511, 16.003], [1.996, 6.977, 19.407], [2.195, 8.293, 16.68], [2.166, 2.057, 23.477], [5.385, 5.066, 13.392], [0.87, 3.808, 23.851], [8.888, 9.051, 22.088], [0.906, 8.92, 19.798], [9.186, 5.688, 14.173], [10.005, 7.303, 22.381], [10.001, 3.802, 22.376], [0.917, 9.046, 21.898], [7.416, 5.552, 23.478], [0.039, 0.237, 20.277], [3.528, 7.774, 18.348], [3.318, 7.31, 23.908], [0.674, 2.228, 19.683], [10.262, 5.541, 17.817], [0.846, 9.867, 14.352], [2.648, 9.526, 19.138], [6.165, 9.049, 21.894], [6.124, 7.303, 23.851], [3.077, 7.116, 14.912], [7.222, 6.025, 17.742], [6.12, 3.806, 23.849], [2.166, 5.558, 23.481], [3.127, 3.514, 16.827], [0.913, 2.051, 21.893], [7.754, 8.895, 18.13], [6.402, 2.104, 19.804], [6.164, 5.553, 21.893], [1.101, 6.682, 15.109], [0.914, 5.551, 21.895], [4.898, 3.772, 20.335], [10.207, 3.942, 20.312], [3.312, 0.309, 23.9], [8.886, 2.05, 22.085], [0.914, 4.002, 15.301], [0.875, 7.302, 23.856], [0.87, 0.307, 23.851], [7.537, 0.49, 19.465], [6.27, 5.505, 19.78], [7.46, 7.185, 19.956], [10.002, 0.302, 22.376], [4.255, 6.885, 16.513], [10.074, 5.372, 15.908], [3.811, 4.368, 11.957], [4.901, 7.428, 20.046], [9.318, 7.191, 16.324], [5.814, 5.567, 16.636], [8.783, 3.889, 15.949], [4.961, 1.85, 18.421], [7.462, 2.736, 15.38], [6.003, 3.764, 16.382], [3.92, 6.762, 12.93], [3.694, 4.839, 14.616], [2.814, 1.327, 15.353], [0.834, 5.5, 19.926], [9.216, 10.282, 13.795], [7.435, 1.433, 16.726], [4.742, 5.306, 18.344], [3.913, 0.363, 18.945], [9.346, 10.074, 15.801], [6.387, 3.428, 13.857], [2.537, 2.441, 13.17], [2.54, 0.064, 13.987], [4.907, 9.373, 18.231], [3.97, 1.954, 10.983], [10.312, 8.928, 18.046], [2.595, 3.311, 15.121]]}, "structure_after_r2SCAN": {"cell_angstrom": [10.5, 10.5, 29.0], "elements": "Si O O Si O O Si O O O O O O O O O O O Si Si O Si O O O O Si Si O O Si O O Si Si O Si O Si Si O O O O Si Si O O O O O O O Si Si O O O Si Si Si O O Si O O O Si O O O Si O Hf Hf O Hf O O O Hf O O Hf O O O O O O Hf Hf Hf O O O O Hf O Hf Hf O O Hf Hf O O Hf O Hf Hf O Hf O Hf O Hf O O O O O Hf O O Hf O O O Hf O O O O O O O O O O O Hf O Hf O Nb O O O Nb O O Nb O O O O Al Nb O O Al O O O Nb O O O Nb", "tags": "11011001011100100110111101100100010001010000011110010010001101101000101011122212211221222112121122221112122112222112111122112212112121122122111211111111111111111111111111", "positions_angstrom": [[4.186, 0.192, 11.177], [3.558, 6.476, 9.766], [6.627, 9.704, 5.235], [9.688, 0.992, 10.882], [7.55, 6.424, 12.159], [6.718, 4.893, 7.429], [4.509, 2.993, 8.142], [5.887, 2.933, 8.993], [7.6, 8.615, 7.527], [10.206, 0.571, 12.387], [5.407, 5.634, 11.3], [6.892, 9.67, 9.821], [5.556, 5.339, 5.092], [1.045, 4.351, 5.753], [4.097, 9.909, 9.758], [8.348, 3.036, 8.092], [1.243, 9.675, 5.366], [7.541, 4.738, 10.0], [0.646, 6.298, 10.713], [0.204, 8.68, 6.143], [2.99, 10.147, 12.109], [7.108, 10.324, 11.281], [9.807, 1.256, 17.876], [0.944, 7.732, 9.978], [4.457, 6.346, 7.212], [8.058, 1.09, 10.958], [3.572, 5.896, 11.352], [7.862, 9.688, 6.312], [9.864, 2.401, 6.056], [0.206, 5.038, 9.757], [4.021, 10.445, 8.252], [7.293, 3.114, 5.644], [2.915, 6.08, 5.119], [0.584, 3.464, 9.634], [3.371, 5.82, 8.274], [4.822, 3.277, 6.563], [7.117, 3.914, 8.673], [9.012, 8.104, 9.589], [1.555, 5.878, 6.008], [6.865, 6.022, 10.739], [3.652, 4.265, 8.692], [3.831, 10.454, 5.131], [1.917, 5.953, 7.59], [3.85, 1.557, 8.341], [6.113, 4.17, 6.09], [2.956, 2.828, 11.596], [6.651, 7.123, 9.59], [10.015, 6.538, 11.796], [5.628, 0.026, 11.886], [1.891, 1.73, 5.984], [5.171, 9.845, 7.27], [1.885, 3.118, 10.485], [8.015, 0.734, 6.801], [0.844, 2.901, 6.489], [8.967, 6.571, 12.994], [9.223, 9.119, 5.634], [2.683, 10.059, 7.416], [0.941, 3.118, 8.102], [10.438, 8.812, 9.315], [7.509, 8.384, 9.098], [2.395, 0.167, 5.93], [1.933, 5.87, 11.54], [7.93, 9.41, 12.34], [8.362, 2.306, 6.622], [10.33, 10.324, 9.916], [4.749, 7.971, 5.213], [0.517, 7.113, 5.751], [4.431, 6.442, 5.597], [9.277, 7.94, 13.843], [0.293, 8.938, 7.75], [10.02, 2.45, 10.298], [5.069, 9.499, 5.671], [9.815, 6.696, 19.907], [6.023, 8.6, 19.422], [8.506, -0.181, 17.61], [3.282, 8.569, 21.829], [4.4, 6.821, 22.118], [5.765, -0.182, 23.59], [3.381, 8.786, 14.452], [3.281, 5.074, 21.83], [4.397, -0.18, 22.115], [2.254, 1.161, 18.853], [4.689, -0.216, 20.086], [7.063, 8.563, 23.219], [3.282, 1.572, 21.828], [1.617, 3.634, 19.265], [8.533, 5.067, 21.83], [5.809, 1.564, 21.632], [8.207, -0.186, 23.641], [8.092, 1.015, 14.05], [8.545, 6.78, 18.227], [1.814, 8.568, 23.223], [3.295, 2.95, 18.533], [2.958, 3.322, 23.642], [6.024, 5.775, 14.778], [6.988, 3.341, 19.295], [8.207, 3.312, 23.64], [4.397, 3.323, 22.116], [8.212, 6.816, 23.647], [7.06, 1.563, 23.216], [0.012, 8.076, 15.799], [1.654, 6.5, 19.132], [1.933, 7.916, 16.438], [1.812, 1.57, 23.218], [5.303, 4.761, 13.259], [0.516, 3.32, 23.592], [8.534, 8.563, 21.829], [0.588, 8.436, 19.563], [9.067, 5.305, 13.98], [9.651, 6.815, 22.121], [9.647, 3.315, 22.116], [0.563, 8.559, 21.639], [7.062, 5.064, 23.219], [-0.346, -0.254, 19.981], [3.234, 7.302, 18.17], [2.964, 6.822, 23.649], [0.362, 1.769, 19.452], [10.106, 5.082, 17.674], [0.726, 9.523, 14.238], [2.344, 9.042, 18.942], [5.81, 8.562, 21.635], [5.77, 6.816, 23.592], [2.865, 6.787, 14.785], [6.936, 5.522, 17.538], [5.766, 3.318, 23.59], [1.812, 5.071, 23.222], [2.808, 3.317, 16.65], [0.559, 1.564, 21.634], [7.457, 8.441, 17.91], [6.056, 1.622, 19.555], [5.81, 5.066, 21.634], [0.904, 6.215, 14.978], [0.56, 5.064, 21.636], [4.578, 3.278, 20.077], [9.85, 3.455, 20.038], [2.958, -0.178, 23.64], [8.532, 1.563, 21.826], [0.667, 3.558, 15.037], [0.52, 6.815, 23.597], [0.516, -0.18, 23.591], [7.214, 0.017, 19.261], [5.97, 5.007, 19.554], [7.12, 6.721, 19.727], [9.648, -0.186, 22.117], [4.019, 6.48, 16.352], [9.889, 4.937, 15.739], [3.746, 4.22, 11.815], [4.563, 6.966, 19.807], [9.055, 6.698, 16.158], [5.507, 5.081, 16.457], [8.548, 3.487, 15.772], [4.634, 1.37, 18.143], [7.227, 2.333, 15.233], [5.712, 3.268, 16.164], [3.844, 6.567, 12.882], [3.578, 4.524, 14.468], [2.728, 1.06, 15.194], [0.457, 5.003, 19.579], [9.164, 10.026, 13.689], [7.227, 1.012, 16.55], [4.441, 4.842, 18.141], [3.592, -0.118, 18.667], [9.178, 9.738, 15.658], [6.246, 3.091, 13.647], [2.411, 2.286, 13.009], [2.438, -0.289, 13.928], [4.606, 8.91, 17.984], [4.018, 1.778, 11.003], [10.005, 8.472, 17.817], [2.403, 3.018, 14.916]]}, "run_times": ["melt and quench of 2 cells with the learned potential PET-MAD, 64 runs (170 atoms): 2,141 to 6,332 s each on 4 vCPUs (AMD EPYC, Intel Xeon).", "r²SCAN relaxation, 128 runs (170 atoms): 119 to 1,205 s each on 16 vCPUs (AMD EPYC, Intel Xeon).", "HSE06 single point, 4 runs (170 atoms): 407 to 812 s each on 16 vCPUs (AMD EPYC)."]}